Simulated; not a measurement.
{"formula": "Fe2Pt", "space_group": "P6_3/mmc", "property": "plasma frequency and Fermi velocity", "method": {"name": "r²SCAN", "program": "The DFT code and BoltzTraP2 26.3.1", "known_error": "In our tests on 28 metals, its plasma frequencies missed the measured ones by 13% in the median and were mostly too high, most of all in the magnets Fe and FeSn, at 1.7 and 2.6 times the measured."}, "notes": ["BoltzTraP2 interpolated the bands from 4878 irreducible k-points. The sums over the Fermi surface are at 300 K, without spin–orbit coupling. The plasma frequency is Drude's, unscreened. All electrons are taken to have one mean free path λ, which isn't calculated. Correlations that make electrons heavier are left out.", "These are the figures of the magnetic order that is given, and can change much with that order.", "The remaining notes are on the crystal's structure and ground state.", "r²SCAN puts the magnetic metals Cr, Fe and Co too low in energy beside many of their compounds, so one that has been made can seem unstable, most of all where that element is among its competing phases.", "r²SCAN can give a metal moments that are too large, or that the real one lacks, and can choose the wrong order."], "structure": {"cell": {"a": 4.805, "c": 7.772}, "sites": [["Fe", "2a", 0, 0, 0], ["Fe", "6h", 0.1683, 0.3366, 0.25], ["Pt", "4f", "1/3", "2/3", 0.5603]], "relaxed_in": "r²SCAN", "starting_structure": "a calculated one from the Alexandria database"}, "values": {"plasma_frequency_eV": 4.62, "rms_fermi_velocity_1e5_m_per_s": 4.62, "resistivity_times_mean_free_path_1e-16_ohm_m2": 14.2, "lowest_plasma_frequency_eV": 4.6, "highest_plasma_frequency_eV": 4.64, "resistivity_times_mean_free_path_along_best_axis_1e-16_ohm_m2": 12.8, "resistivity_times_mean_free_path_along_worst_axis_1e-16_ohm_m2": 15.1, "spin_polarisation_of_current_percent": 73}, "ground_state": {"method": "r²SCAN", "program": "dft", "energy_above_hull_meV_per_atom": 121, "magnetic_order": "ferromagnetic"}, "notes_on_the_results": {"notes": ["The plasma frequency is 4.60 eV in the ab plane and 4.64 along c, with a root mean square of 4.62.", "The resistivity times λ is 15.1 × 10⁻¹⁶ Ω m² in the ab plane and 12.8 along c, with a harmonic mean of 14.2.", "The mean plasma frequency is 4.29 eV for the majority spin and 1.69 eV for the minority spin, which add in squares. In these sums the two spins have 0.12 and 0.37 states per eV and atom, with root-mean-square velocities of 8.56 and 1.95 × 10⁵ m/s. With one relaxation time, the current's spin polarisation is 73%, in favour of the majority spin.", "The remaining notes are on the crystal's structure and ground state.", "Another structure of this formula, one from Alexandria in space group I4_1/amd, lies 86 meV per atom below the crystal."]}, "run_times": {"this_property": ["r²SCAN single point with band energies, 33 runs (12 atoms, 700 k-points, spin-polarised): from 13 s (bands at 56 k-points) to 88 s (bands at 305 k-points) on 16 vCPUs, summing to 23 min.", "BoltzTraP2, band interpolation and Boltzmann transport, 5 runs (12 atoms, 15 bands): from 24 s (675 irreducible k-points) to 69 s (1,820 irreducible k-points) on 4 vCPUs, summing to 3.0 min.", "BoltzTraP2, band interpolation and Boltzmann transport (12 atoms, 15 bands, 4,878 irreducible k-points): 2.9 min on 32 vCPUs (Intel Xeon).", "Together these used 7.9 vCPU-hours."]}}